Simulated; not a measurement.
{"formula": "RbK2GdF6", "space_group": "C2/m", "property": "effective masses", "method": {"name": "r²SCAN without spin–orbit coupling or phonons, as the bare bands' conductivity masses, averaged over each edge's carriers at 300 K", "program": "The DFT code and BoltzTraP2 26.3.1", "known_error": "We have no test on magnets or on bands as narrow as its holes', whose masses depend strongly on the functional, and whose real carriers often hop as small polarons."}, "notes": ["A carrier's mass is the harmonic mean over directions.", "The distance to the next band is the least at one k-point, among the states within 0.1 eV of the edge.", "A density-of-states mass is that of one band with both spins which would hold as many carriers.", "Spin–orbit coupling on its heavy atoms can change the masses markedly.", "The moments are held in their order, which a real crystal may have lost at 300 K. Another order, even of nearly the same energy, can halve or double a heavy mass.", "Values are capped at 50 mₑ. A heavier mass is only rough, and the interpolation's noise can make it far too light.", "The remaining notes are on the crystal's structure and ground state.", "The gap of a halide in r²SCAN is typically 25 to 35% too narrow, by our tests.", "r²SCAN can choose the wrong magnetic order, or give one to a crystal that really has none."], "caution": "The crystal's structure or ground state is in some doubt; see the notes after the results.", "structure": {"cell": {"a": 11.291, "b": 6.633, "c": 6.584, "beta": 123.82}, "sites": [["Rb", "2a", 0, 0, 0], ["K", "4i", 0.2471, 0, 0.7111], ["Gd", "2d", 0, 0.5, 0.5], ["F", "4i", 0.2898, 0, 0.143], ["F", "8j", 0.0833, 0.2686, 0.3672]], "relaxed_in": "r²SCAN", "starting_structure": "a calculated one from the Open Quantum Materials Database"}, "values": {"electron_mass_mₑ": 0.6, "electron_masses_by_direction_mₑ": {"at 15° from a": 0.58, "along b": 0.59, "at 15° from the normal to the ab plane": 0.63}, "electron_density_of_states_mass_mₑ": 0.39, "effective_density_of_conduction_states_at_300_K_per_cm3": 6.1e+18, "conduction_bottom_at": "Γ", "distance_to_the_next_conduction_band_of_its_spin_eV": 0.19, "distance_to_the_conduction_bottom_of_the_other_spin_eV": 0.07, "hole_mass_mₑ": 38, "hole_masses_by_direction_mₑ": {"at 4° from the normal to the bc plane": 21, "along b": "over 50", "at 4° from c": "over 50"}, "hole_density_of_states_mass_mₑ": 21, "effective_density_of_valence_states_at_300_K_per_cm3": 2.4e+21, "valence_top_at": "Γ", "distance_to_the_next_valence_band_of_its_spin_eV": 0.0, "distance_to_the_valence_top_of_the_other_spin_eV": 0.78}, "ground_state": {"method": "r²SCAN", "program": "dft", "energy_above_hull_meV_per_atom": 54, "magnetic_order": "ferromagnetic", "kind_of_order_is_decided_in_this_method": false}, "notes_on_the_results": {"notes": ["Holes, whose edge lies at Γ: 21.2 mₑ at 4° from the normal to the bc plane, 62 along b and 66 at 4° from c, with a harmonic mean of 38.2. Their density-of-states mass, that of one band with both spins which would hold as many carriers as all their valleys do, is 20.9 mₑ. At the edge's own wavevector, the next band of its spin lies 0.03 eV lower. Among the states within 0.1 eV of the edge, that vertical distance falls to zero. The other spin's edge lies about 0.78 eV lower.", "The remaining notes are on the crystal's structure and ground state.", "The magnetic order is undecided, since the lowest states are too close to rank with confidence.", "The gap depends on the order: in r²SCAN and on the same k-points, another state, with opposed spins and no net moment, has a gap that is 0.06 eV wider."]}, "run_times": {"this_property": ["r²SCAN single point with band energies, 5 runs (10 atoms, 6×6×6 k-mesh, spin-polarised): from 21 s (bands at 88 k-points) to 52 s (bands at 320 k-points) on 16 vCPUs (Intel Xeon), summing to 2.9 min.", "BoltzTraP2, band interpolation and Boltzmann transport (10 atoms, 12 bands, 307 irreducible k-points): 17 s on 4 vCPUs (Intel Xeon).", "Together these used 48 vCPU-minutes."]}}